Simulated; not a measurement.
{"material": "amorphous LuYO₃ on 4H-SiC", "family": "amorphous insulators on GaN and silicon carbide", "design": {"channel": "4H-SiC", "host": "Y", "guest": "Lu", "share": 0.5, "nitrogen": 0}, "what": "one periodic stack of partly crystallised LuYO₃ and 4H-SiC(0001), with two interfaces", "formula": "Lu18Y18C120H24O66Si120", "method": "Quenched from the melt with the learned potential PET-MAD, and partly relaxed in r²SCAN with the channel's inner planes held. The barriers use this stack's line-up, HSE06 edges for the channel, and dielectric-dependent PBE0 edges for the vibrating glass. The channel is two mirrored halves, whose backs are capped with hydrogen and face each other across a gap.", "check_against_measurements": {"summary": "Barriers for holes were compared with 18 photoemission values from three groups, mostly of simple oxides on GaN. A change of insulator within one group's values was 0.63 eV off, against 1.03 eV for predicting no change, but among the metal oxides alone it was hardly better than predicting no change. Barriers for electrons failed the same check (1.6 eV off, no better than no change), and oxynitrides, the interface's own dipole and the other properties are unchecked.", "properties": {"barrier for holes": {"bar": "missed, with an error in a change of 0.63 eV, where 0.5 was allowed and predicting no change gives 1.03", "least_change_taken_as_resolved": "0.65 eV"}}, "failed": {"barrier for electrons": "an error in a change of 1.63 eV, against a bar of 0.50 and 1.60 for predicting no change"}}, "known_limit": "Against 12 measured cases on GaN and SiC, ten of this method's conduction edges were within about 0.8 eV, as often high as low. MgO's was about 3 eV too low, and that of an oxide of Al and Ti 1.5 eV too high. So a change in the barrier for electrons between insulators was no better than predicting none.", "caveats": ["By our own rule, a cell is partly crystallised if its cations' strongest Bragg peak is over half a perfect crystal's. Glassy ones have 0.15 to 0.4 of it, and some lie between.", "The hybrid's gaps of these glasses can miss those of real films by about 2 eV either way. Silica's is 9.9 eV against a measured 8.9 (Afanas'ev and Stesmans, 2000), and MgO's barriers on GaN are 2.3 eV for holes and 0.1 for electrons, against a measured 1.2 and 2.8 (Supardan and colleagues, 2019)."], "quench_ps": 13.8, "partly_crystallised": true, "strongest_bragg_peak_of_the_cations": 0.593, "barriers_ev": {"electrons": -0.368, "holes": 2.888}, "r2scan_gap_at_one_k_point_ev": 1.662, "largest_force_left_ev_angstrom": 0.048, "structure_from_learned_potential": {"lattice_angstrom": [[9.228, 5.328, 0.0], [-9.228, 5.328, 0.0], [0.0, 0.0, 44.879]], "sites_fractional": [["Si", 0.0034, 0.5074, 0.6104], ["Si", 0.1747, 0.8433, 0.6103], ["Si", 0.0083, 0.0067, 0.6127], ["Si", 0.1651, 0.3379, 0.6118], ["Si", 0.336, 0.6679, 0.611], ["Si", 0.3423, 0.1755, 0.6096], ["Si", 0.5007, 0.5036, 0.61], ["Si", 0.6719, 0.8378, 0.6104], ["Si", 0.5037, 0.0073, 0.611], ["Si", 0.6708, 0.3441, 0.6108], ["Si", 0.8379, 0.6752, 0.6097], ["Si", 0.8342, 0.1739, 0.6125], ["C", 0.1715, 0.6727, 0.597], ["C", 0.3392, 0.0064, 0.5958], ["C", 0.1705, 0.1728, 0.5976], ["C", 0.3333, 0.5016, 0.5965], ["C", 0.5033, 0.8379, 0.5975], ["C", 0.5058, 0.3415, 0.5955], ["C", 0.669, 0.6709, 0.5963], ["C", 0.8389, 0.0067, 0.5982], ["C", 0.6689, 0.1739, 0.5973], ["C", 0.8373, 0.5077, 0.5964], ["C", 0.0052, 0.8403, 0.5966], ["C", 0.0002, 0.3381, 0.5969], ["Si", 0.1675, 0.6675, 0.5547], ["Si", 0.3344, 0.0008, 0.5543], ["Si", 0.1668, 0.1676, 0.5551], ["Si", 0.3328, 0.4998, 0.5546], ["Si", 0.5004, 0.8341, 0.5549], ["Si", 0.501, 0.3347, 0.5541], ["Si", 0.6669, 0.6672, 0.5544], ["Si", 0.8347, 0.0015, 0.5553], ["Si", 0.667, 0.1679, 0.555], ["Si", 0.8338, 0.5011, 0.5544], ["Si", 0.0009, 0.8348, 0.5546], ["Si", 0.9998, 0.3338, 0.5549], ["C", 0.1667, 0.5, 0.5406], ["C", 0.3333, 0.8333, 0.5406], ["C", 0.1667, 1.0, 0.5406], ["C", 0.3333, 0.3333, 0.5406], ["C", 0.5, 0.6667, 0.5406], ["C", 0.5, 0.1667, 0.5406], ["C", 0.6667, 0.5, 0.5406], ["C", 0.8333, 0.8333, 0.5406], ["C", 0.6667, 1.0, 0.5406], ["C", 0.8333, 0.3333, 0.5406], ["C", 0.0, 0.6667, 0.5406], ["C", 0.0, 0.1667, 0.5406], ["Si", 0.1667, 0.5, 0.4984], ["Si", 0.3333, 0.8333, 0.4984], ["Si", 0.1667, 1.0, 0.4984], ["Si", 0.3333, 0.3333, 0.4984], ["Si", 0.5, 0.6667, 0.4984], ["Si", 0.5, 0.1667, 0.4984], ["Si", 0.6667, 0.5, 0.4984], ["Si", 0.8333, 0.8333, 0.4984], ["Si", 0.6667, 1.0, 0.4984], ["Si", 0.8333, 0.3333, 0.4984], ["Si", 0.0, 0.6667, 0.4984], ["Si", 0.0, 0.1667, 0.4984], ["C", 0.1667, 0.6667, 0.4844], ["C", 0.3333, 0.0, 0.4844], ["C", 0.1667, 0.1667, 0.4844], ["C", 0.3333, 0.5, 0.4844], ["C", 0.5, 0.8333, 0.4844], ["C", 0.5, 0.3333, 0.4844], ["C", 0.6667, 0.6667, 0.4844], ["C", 0.8333, 0.0, 0.4844], ["C", 0.6667, 0.1667, 0.4844], ["C", 0.8333, 0.5, 0.4844], ["C", 0.0, 0.8333, 0.4844], ["C", 0.0, 0.3333, 0.4844], ["Si", 0.1667, 0.6667, 0.4423], ["Si", 0.3333, 0.0, 0.4423], ["Si", 0.1667, 0.1667, 0.4423], ["Si", 0.3333, 0.5, 0.4423], ["Si", 0.5, 0.8333, 0.4423], ["Si", 0.5, 0.3333, 0.4423], ["Si", 0.6667, 0.6667, 0.4423], ["Si", 0.8333, 0.0, 0.4423], ["Si", 0.6667, 0.1667, 0.4423], ["Si", 0.8333, 0.5, 0.4423], ["Si", 0.0, 0.8333, 0.4423], ["Si", 0.0, 0.3333, 0.4423], ["C", 1.0, 0.5, 0.4284], ["C", 0.1667, 0.8333, 0.4284], ["C", 0.0, 0.0, 0.4284], ["C", 0.1667, 0.3333, 0.4284], ["C", 0.3333, 0.6667, 0.4284], ["C", 0.3333, 0.1667, 0.4284], ["C", 0.5, 0.5, 0.4284], ["C", 0.6667, 0.8333, 0.4284], ["C", 0.5, 1.0, 0.4284], ["C", 0.6667, 0.3333, 0.4284], ["C", 0.8333, 0.6667, 0.4284], ["C", 0.8333, 0.1667, 0.4284], ["Si", 1.0, 0.5, 0.3862], ["Si", 0.1667, 0.8333, 0.3862], ["Si", 0.0, 0.0, 0.3862], ["Si", 0.1667, 0.3333, 0.3862], ["Si", 0.3333, 0.6667, 0.3862], ["Si", 0.3333, 0.1667, 0.3862], ["Si", 0.5, 0.5, 0.3862], ["Si", 0.6667, 0.8333, 0.3862], ["Si", 0.5, 1.0, 0.3862], ["Si", 0.6667, 0.3333, 0.3862], ["Si", 0.8333, 0.6667, 0.3862], ["Si", 0.8333, 0.1667, 0.3862], ["C", 0.1667, 0.6667, 0.3722], ["C", 0.3333, 0.0, 0.3722], ["C", 0.1667, 0.1667, 0.3722], ["C", 0.3333, 0.5, 0.3722], ["C", 0.5, 0.8333, 0.3722], ["C", 0.5, 0.3333, 0.3722], ["C", 0.6667, 0.6667, 0.3722], ["C", 0.8333, 0.0, 0.3722], ["C", 0.6667, 0.1667, 0.3722], ["C", 0.8333, 0.5, 0.3722], ["C", 0.0, 0.8333, 0.3722], ["C", 0.0, 0.3333, 0.3722], ["H", 0.1667, 0.6667, 0.3483], ["H", 0.3333, 0.0, 0.3483], ["H", 0.1667, 0.1667, 0.3483], ["H", 0.3333, 0.5, 0.3483], ["H", 0.5, 0.8333, 0.3483], ["H", 0.5, 0.3333, 0.3483], ["H", 0.6667, 0.6667, 0.3483], ["H", 0.8333, 0.0, 0.3483], ["H", 0.6667, 0.1667, 0.3483], ["H", 0.8333, 0.5, 0.3483], ["H", 0.0, 0.8333, 0.3483], ["H", 0.0, 0.3333, 0.3483], ["Si", 0.9975, 0.5007, 0.0003], ["Si", 0.1673, 0.8274, 0.001], ["Si", 0.9939, 0.9989, 0.9998], ["Si", 0.1611, 0.3296, 0.9998], ["Si", 0.3258, 0.6558, 0.0014], ["Si", 0.325, 0.1607, 0.999], ["Si", 0.4964, 0.4989, 0.0005], ["Si", 0.6546, 0.8304, 0.999], ["Si", 0.4985, 0.0034, 0.9993], ["Si", 0.6623, 0.3309, 0.9985], ["Si", 0.8313, 0.6726, 0.9989], ["Si", 0.8312, 0.167, 0.997], ["C", 0.1639, 0.6626, 0.0153], ["C", 0.3312, 0.999, 0.014], ["C", 0.1617, 0.1634, 0.0137], ["C", 0.3295, 0.494, 0.0151], ["C", 0.4913, 0.8317, 0.0136], ["C", 0.4949, 0.329, 0.0129], ["C", 0.6631, 0.6677, 0.0138], ["C", 0.8265, 0.9979, 0.0127], ["C", 0.666, 0.1673, 0.013], ["C", 0.8279, 0.501, 0.0127], ["C", 0.0004, 0.8339, 0.0134], ["C", 0.9956, 0.3315, 0.0136], ["Si", 0.1663, 0.6659, 0.0567], ["Si", 0.3333, 0.0001, 0.0561], ["Si", 0.166, 0.1661, 0.0559], ["Si", 0.3326, 0.4988, 0.0565], ["Si", 0.4986, 0.8334, 0.0558], ["Si", 0.4991, 0.3323, 0.0556], ["Si", 0.6663, 0.6671, 0.0558], ["Si", 0.8321, 1.0, 0.0553], ["Si", 0.6671, 0.167, 0.0555], ["Si", 0.8319, 0.5, 0.0554], ["Si", 1.0, 0.8334, 0.0558], ["Si", 0.9989, 0.3326, 0.0556], ["C", 0.1667, 0.5, 0.07], ["C", 0.3333, 0.8333, 0.07], ["C", 0.1667, 1.0, 0.07], ["C", 0.3333, 0.3333, 0.07], ["C", 0.5, 0.6667, 0.07], ["C", 0.5, 0.1667, 0.07], ["C", 0.6667, 0.5, 0.07], ["C", 0.8333, 0.8333, 0.07], ["C", 0.6667, 1.0, 0.07], ["C", 0.8333, 0.3333, 0.07], ["C", 0.0, 0.6667, 0.07], ["C", 0.0, 0.1667, 0.07], ["Si", 0.1667, 0.5, 0.1122], ["Si", 0.3333, 0.8333, 0.1122], ["Si", 0.1667, 1.0, 0.1122], ["Si", 0.3333, 0.3333, 0.1122], ["Si", 0.5, 0.6667, 0.1122], ["Si", 0.5, 0.1667, 0.1122], ["Si", 0.6667, 0.5, 0.1122], ["Si", 0.8333, 0.8333, 0.1122], ["Si", 0.6667, 1.0, 0.1122], ["Si", 0.8333, 0.3333, 0.1122], ["Si", 0.0, 0.6667, 0.1122], ["Si", 0.0, 0.1667, 0.1122], ["C", 0.1667, 0.6667, 0.1263], ["C", 0.3333, 0.0, 0.1263], ["C", 0.1667, 0.1667, 0.1263], ["C", 0.3333, 0.5, 0.1263], ["C", 0.5, 0.8333, 0.1263], ["C", 0.5, 0.3333, 0.1263], ["C", 0.6667, 0.6667, 0.1263], ["C", 0.8333, 0.0, 0.1263], ["C", 0.6667, 0.1667, 0.1263], ["C", 0.8333, 0.5, 0.1263], ["C", 0.0, 0.8333, 0.1263], ["C", 0.0, 0.3333, 0.1263], ["Si", 0.1667, 0.6667, 0.1683], ["Si", 0.3333, 0.0, 0.1683], ["Si", 0.1667, 0.1667, 0.1683], ["Si", 0.3333, 0.5, 0.1683], ["Si", 0.5, 0.8333, 0.1683], ["Si", 0.5, 0.3333, 0.1683], ["Si", 0.6667, 0.6667, 0.1683], ["Si", 0.8333, 0.0, 0.1683], ["Si", 0.6667, 0.1667, 0.1683], ["Si", 0.8333, 0.5, 0.1683], ["Si", 0.0, 0.8333, 0.1683], ["Si", 0.0, 0.3333, 0.1683], ["C", 1.0, 0.5, 0.1822], ["C", 0.1667, 0.8333, 0.1822], ["C", 0.0, 0.0, 0.1822], ["C", 0.1667, 0.3333, 0.1822], ["C", 0.3333, 0.6667, 0.1822], ["C", 0.3333, 0.1667, 0.1822], ["C", 0.5, 0.5, 0.1822], ["C", 0.6667, 0.8333, 0.1822], ["C", 0.5, 1.0, 0.1822], ["C", 0.6667, 0.3333, 0.1822], ["C", 0.8333, 0.6667, 0.1822], ["C", 0.8333, 0.1667, 0.1822], ["Si", 1.0, 0.5, 0.2244], ["Si", 0.1667, 0.8333, 0.2244], ["Si", 0.0, 0.0, 0.2244], ["Si", 0.1667, 0.3333, 0.2244], ["Si", 0.3333, 0.6667, 0.2244], ["Si", 0.3333, 0.1667, 0.2244], ["Si", 0.5, 0.5, 0.2244], ["Si", 0.6667, 0.8333, 0.2244], ["Si", 0.5, 1.0, 0.2244], ["Si", 0.6667, 0.3333, 0.2244], ["Si", 0.8333, 0.6667, 0.2244], ["Si", 0.8333, 0.1667, 0.2244], ["C", 0.1667, 0.6667, 0.2385], ["C", 0.3333, 0.0, 0.2385], ["C", 0.1667, 0.1667, 0.2385], ["C", 0.3333, 0.5, 0.2385], ["C", 0.5, 0.8333, 0.2385], ["C", 0.5, 0.3333, 0.2385], ["C", 0.6667, 0.6667, 0.2385], ["C", 0.8333, 0.0, 0.2385], ["C", 0.6667, 0.1667, 0.2385], ["C", 0.8333, 0.5, 0.2385], ["C", 0.0, 0.8333, 0.2385], ["C", 0.0, 0.3333, 0.2385], ["H", 0.1667, 0.6667, 0.2623], ["H", 0.3333, 0.0, 0.2623], ["H", 0.1667, 0.1667, 0.2623], ["H", 0.3333, 0.5, 0.2623], ["H", 0.5, 0.8333, 0.2623], ["H", 0.5, 0.3333, 0.2623], ["H", 0.6667, 0.6667, 0.2623], ["H", 0.8333, 0.0, 0.2623], ["H", 0.6667, 0.1667, 0.2623], ["H", 0.8333, 0.5, 0.2623], ["H", 0.0, 0.8333, 0.2623], ["H", 0.0, 0.3333, 0.2623], ["Y", 0.6756, 0.5164, 0.9348], ["O", 0.497, 0.5014, 0.9642], ["O", 0.2967, 0.925, 0.812], ["O", 0.6751, 0.833, 0.6473], ["Y", 0.516, 0.6823, 0.741], ["O", 0.6945, 0.585, 0.775], ["O", 0.6309, 0.8285, 0.9629], ["Lu", 0.3276, 0.474, 0.6793], ["O", 0.1531, 0.4907, 0.8187], ["O", 0.1549, 0.4313, 0.7109], ["Y", 0.2263, 0.0827, 0.804], ["O", 0.509, 0.0086, 0.648], ["O", 0.8054, 0.2089, 0.7086], ["Y", 0.5734, 0.7387, 0.8679], ["Y", 0.8691, 0.6582, 0.8749], ["O", 0.6753, 0.1816, 0.8143], ["O", 0.8214, 0.8163, 0.8452], ["Lu", 0.2487, 0.0609, 0.6795], ["O", 0.0028, 0.514, 0.9646], ["O", 0.1096, 0.7064, 0.8559], ["O", 0.9684, 0.2134, 0.7672], ["Y", 0.4384, 0.3249, 0.8647], ["O", 0.513, 0.1603, 0.8786], ["O", 0.3739, 0.495, 0.8576], ["O", 0.3804, 0.6861, 0.9002], ["O", 0.2422, 0.127, 0.7557], ["O", 0.6773, 0.3646, 0.6474], ["O", 0.6697, 0.8795, 0.7072], ["O", 0.7488, 0.9718, 0.8895], ["O", 0.4964, 0.9051, 0.851], ["Lu", 0.803, 0.0563, 0.7379], ["O", 0.3521, 0.4464, 0.7602], ["O", 0.0034, 0.5189, 0.647], ["O", 0.0595, 0.7203, 0.7596], ["O", 0.8883, 0.4754, 0.7911], ["Lu", 0.5068, 0.8368, 0.6725], ["O", 0.1836, 0.8582, 0.6465], ["O", 0.6897, 0.6777, 0.9021], ["O", 0.8398, 0.6854, 0.6467], ["Y", 0.4503, 0.3082, 0.7311], ["Y", 0.1957, 0.5459, 0.8695], ["Y", 0.6623, 0.3962, 0.8075], ["Y", 0.8441, 0.5491, 0.7423], ["O", 0.0196, 0.004, 0.6495], ["Y", 0.1236, 0.6795, 0.8031], ["O", 0.4175, 0.3144, 0.8121], ["O", 0.1802, 0.8181, 0.9645], ["O", 0.3044, 0.9533, 0.9119], ["Lu", 0.1522, 0.2731, 0.7393], ["O", 0.1676, 0.8518, 0.7069], ["O", 0.6696, 0.8927, 0.771], ["O", 0.3809, 0.7004, 0.7074], ["Lu", 0.1301, 0.9478, 0.9383], ["O", 0.3658, 0.1843, 0.6448], ["O", 0.2075, 0.0907, 0.8541], ["O", 0.2778, 0.263, 0.7005], ["O", 0.153, 0.346, 0.6481], ["Lu", 0.8469, 0.8922, 0.6809], ["O", 0.9883, 0.9953, 0.963], ["Y", 0.4977, 0.8959, 0.8013], ["O", 0.828, 0.1838, 0.6486], ["Y", 0.3161, 0.4606, 0.9331], ["Lu", 0.9619, 0.0197, 0.865], ["O", 0.5197, 0.5349, 0.7079], ["O", 0.6719, 0.394, 0.7118], ["O", 0.8336, 0.1748, 0.9605], ["Lu", 0.3065, 0.9437, 0.8635], ["Lu", 0.9822, 0.3571, 0.6795], ["O", 0.6776, 0.4847, 0.8494], ["Y", 0.6846, 0.1141, 0.8622], ["O", 0.9962, 0.9249, 0.7886], ["Lu", 0.1955, 0.6736, 0.7294], ["Lu", 0.476, 0.1694, 0.9305], ["Y", 0.3704, 0.8141, 0.9381], ["Lu", 0.7685, 0.789, 0.7988], ["O", 0.9891, 0.5428, 0.7073], ["O", 0.3104, 0.1391, 0.9619], ["O", 0.8339, 0.4823, 0.9065], ["Y", 0.7974, 0.887, 0.9313], ["O", 0.105, 0.4032, 0.9053], ["O", 0.4467, 0.3487, 0.913], ["O", 0.8301, 0.6938, 0.9625], ["O", 0.9839, 0.893, 0.9013], ["O", 0.437, 0.1223, 0.706], ["Lu", 0.3611, 0.4983, 0.8074], ["Y", 0.9272, 0.2965, 0.8059], ["O", 0.653, 0.3251, 0.9612], ["O", 0.3439, 0.6605, 0.6475], ["Lu", 0.0668, 0.9164, 0.7426], ["O", 0.4993, 0.5038, 0.6464], ["O", 0.5385, 0.7119, 0.8162], ["Y", 0.6319, 0.1981, 0.6814], ["O", 0.4984, 0.0153, 0.9623], ["O", 0.1605, 0.3259, 0.9638], ["O", 0.9124, 0.1756, 0.8459], ["Lu", 0.6675, 0.53, 0.6766], ["O", 0.9767, 0.034, 0.7187], ["Lu", 0.0191, 0.6987, 0.6742], ["O", 0.8554, 0.7177, 0.7054], ["O", 0.3171, 0.6326, 0.965], ["O", 0.3265, 0.7177, 0.773], ["Lu", 0.9249, 0.366, 0.9326]]}, "structure_after_r2scan": {"lattice_angstrom": [[9.228, 5.328, 0.0], [-9.228, 5.328, 0.0], [0.0, 0.0, 44.879]], "sites_fractional": [["Si", 0.003, 0.5039, 0.6103], ["Si", 0.1735, 0.8404, 0.61], ["Si", 0.0081, 0.0048, 0.6126], ["Si", 0.1654, 0.3352, 0.6117], ["Si", 0.3355, 0.6652, 0.611], ["Si", 0.342, 0.1732, 0.6096], ["Si", 0.5014, 0.5016, 0.61], ["Si", 0.6721, 0.8361, 0.6103], ["Si", 0.5025, 0.0037, 0.611], ["Si", 0.67, 0.3403, 0.6105], ["Si", 0.8376, 0.6729, 0.6098], ["Si", 0.8337, 0.1712, 0.6122], ["C", 0.1709, 0.6703, 0.5972], ["C", 0.3383, 0.0039, 0.596], ["C", 0.1706, 0.1708, 0.5976], ["C", 0.3337, 0.4997, 0.5968], ["C", 0.503, 0.8354, 0.5976], ["C", 0.5054, 0.3392, 0.5956], ["C", 0.6692, 0.6692, 0.5965], ["C", 0.8388, 0.0049, 0.5983], ["C", 0.6681, 0.1708, 0.5973], ["C", 0.837, 0.5053, 0.5967], ["C", 0.0043, 0.8378, 0.5968], ["C", 0.0003, 0.3356, 0.597], ["Si", 0.1675, 0.6671, 0.5548], ["Si", 0.3343, 0.0005, 0.5543], ["Si", 0.1668, 0.1672, 0.5551], ["Si", 0.3329, 0.4994, 0.5547], ["Si", 0.5003, 0.8336, 0.5549], ["Si", 0.501, 0.3343, 0.5542], ["Si", 0.667, 0.6668, 0.5544], ["Si", 0.8348, 0.0012, 0.5553], ["Si", 0.6667, 0.1673, 0.5549], ["Si", 0.8338, 0.5008, 0.5545], ["Si", 0.0006, 0.8343, 0.5547], ["Si", 0.9998, 0.3334, 0.5549], ["C", 0.1667, 0.5, 0.5406], ["C", 0.3333, 0.8333, 0.5406], ["C", 0.1667, 1.0, 0.5406], ["C", 0.3333, 0.3333, 0.5406], ["C", 0.5, 0.6667, 0.5406], ["C", 0.5, 0.1667, 0.5406], ["C", 0.6667, 0.5, 0.5406], ["C", 0.8333, 0.8333, 0.5406], ["C", 0.6667, 1.0, 0.5406], ["C", 0.8333, 0.3333, 0.5406], ["C", 0.0, 0.6667, 0.5406], ["C", 0.0, 0.1667, 0.5406], ["Si", 0.1667, 0.5, 0.4984], ["Si", 0.3333, 0.8333, 0.4984], ["Si", 0.1667, 1.0, 0.4984], ["Si", 0.3333, 0.3333, 0.4984], ["Si", 0.5, 0.6667, 0.4984], ["Si", 0.5, 0.1667, 0.4984], ["Si", 0.6667, 0.5, 0.4984], ["Si", 0.8333, 0.8333, 0.4984], ["Si", 0.6667, 1.0, 0.4984], ["Si", 0.8333, 0.3333, 0.4984], ["Si", 0.0, 0.6667, 0.4984], ["Si", 0.0, 0.1667, 0.4984], ["C", 0.1667, 0.6667, 0.4844], ["C", 0.3333, 0.0, 0.4844], ["C", 0.1667, 0.1667, 0.4844], ["C", 0.3333, 0.5, 0.4844], ["C", 0.5, 0.8333, 0.4844], ["C", 0.5, 0.3333, 0.4844], ["C", 0.6667, 0.6667, 0.4844], ["C", 0.8333, 0.0, 0.4844], ["C", 0.6667, 0.1667, 0.4844], ["C", 0.8333, 0.5, 0.4844], ["C", 0.0, 0.8333, 0.4844], ["C", 0.0, 0.3333, 0.4844], ["Si", 0.1667, 0.6667, 0.4423], ["Si", 0.3333, 0.0, 0.4423], ["Si", 0.1667, 0.1667, 0.4423], ["Si", 0.3333, 0.5, 0.4423], ["Si", 0.5, 0.8333, 0.4423], ["Si", 0.5, 0.3333, 0.4423], ["Si", 0.6667, 0.6667, 0.4423], ["Si", 0.8333, 0.0, 0.4423], ["Si", 0.6667, 0.1667, 0.4423], ["Si", 0.8333, 0.5, 0.4423], ["Si", 0.0, 0.8333, 0.4423], ["Si", 0.0, 0.3333, 0.4423], ["C", 1.0, 0.5, 0.4284], ["C", 0.1667, 0.8333, 0.4284], ["C", 0.0, 0.0, 0.4284], ["C", 0.1667, 0.3333, 0.4284], ["C", 0.3333, 0.6667, 0.4284], ["C", 0.3333, 0.1667, 0.4284], ["C", 0.5, 0.5, 0.4284], ["C", 0.6667, 0.8333, 0.4284], ["C", 0.5, 1.0, 0.4284], ["C", 0.6667, 0.3333, 0.4284], ["C", 0.8333, 0.6667, 0.4284], ["C", 0.8333, 0.1667, 0.4284], ["Si", 1.0, 0.5, 0.3862], ["Si", 0.1667, 0.8333, 0.3862], ["Si", 0.0, 0.0, 0.3862], ["Si", 0.1667, 0.3333, 0.3862], ["Si", 0.3333, 0.6667, 0.3862], ["Si", 0.3333, 0.1667, 0.3862], ["Si", 0.5, 0.5, 0.3862], ["Si", 0.6667, 0.8333, 0.3862], ["Si", 0.5, 1.0, 0.3862], ["Si", 0.6667, 0.3333, 0.3862], ["Si", 0.8333, 0.6667, 0.3862], ["Si", 0.8333, 0.1667, 0.3862], ["C", 0.1667, 0.6667, 0.3722], ["C", 0.3333, 0.0, 0.3722], ["C", 0.1667, 0.1667, 0.3722], ["C", 0.3333, 0.5, 0.3722], ["C", 0.5, 0.8333, 0.3722], ["C", 0.5, 0.3333, 0.3722], ["C", 0.6667, 0.6667, 0.3722], ["C", 0.8333, 0.0, 0.3722], ["C", 0.6667, 0.1667, 0.3722], ["C", 0.8333, 0.5, 0.3722], ["C", 0.0, 0.8333, 0.3722], ["C", 0.0, 0.3333, 0.3722], ["H", 0.1667, 0.6667, 0.3483], ["H", 0.3333, 0.0, 0.3483], ["H", 0.1667, 0.1667, 0.3483], ["H", 0.3333, 0.5, 0.3483], ["H", 0.5, 0.8333, 0.3483], ["H", 0.5, 0.3333, 0.3483], ["H", 0.6667, 0.6667, 0.3483], ["H", 0.8333, 0.0, 0.3483], ["H", 0.6667, 0.1667, 0.3483], ["H", 0.8333, 0.5, 0.3483], ["H", 0.0, 0.8333, 0.3483], ["H", 0.0, 0.3333, 0.3483], ["Si", 0.9969, 0.4986, 0.0005], ["Si", 0.1686, 0.8247, 0.0013], ["Si", 0.9947, 0.9964, 0.9994], ["Si", 0.1604, 0.3279, 0.9997], ["Si", 0.3253, 0.6526, 0.0015], ["Si", 0.3259, 0.1588, 0.9992], ["Si", 0.4977, 0.4966, 0.0006], ["Si", 0.6549, 0.8284, 0.999], ["Si", 0.4986, 0.0005, 0.0001], ["Si", 0.6618, 0.3268, 0.9994], ["Si", 0.8311, 0.6697, 0.9992], ["Si", 0.831, 0.1644, 0.9976], ["C", 0.1637, 0.6597, 0.0155], ["C", 0.3313, 0.9972, 0.0142], ["C", 0.1618, 0.1619, 0.0133], ["C", 0.3301, 0.4916, 0.0149], ["C", 0.4914, 0.8289, 0.0136], ["C", 0.495, 0.3269, 0.0131], ["C", 0.6634, 0.666, 0.0138], ["C", 0.8273, 0.9955, 0.0125], ["C", 0.6659, 0.1642, 0.0135], ["C", 0.8276, 0.4985, 0.0128], ["C", 0.0009, 0.8315, 0.0132], ["C", 0.9955, 0.33, 0.0137], ["Si", 0.1663, 0.6653, 0.0567], ["Si", 0.3332, 0.9998, 0.0561], ["Si", 0.1659, 0.1658, 0.0557], ["Si", 0.3326, 0.4983, 0.0564], ["Si", 0.4984, 0.8327, 0.0559], ["Si", 0.4988, 0.3318, 0.0557], ["Si", 0.6663, 0.6669, 0.0558], ["Si", 0.8322, 0.9994, 0.0553], ["Si", 0.667, 0.1665, 0.0558], ["Si", 0.8318, 0.4996, 0.0555], ["Si", 0.0002, 0.833, 0.0558], ["Si", 0.999, 0.3324, 0.0557], ["C", 0.1667, 0.5, 0.07], ["C", 0.3333, 0.8333, 0.07], ["C", 0.1667, 1.0, 0.07], ["C", 0.3333, 0.3333, 0.07], ["C", 0.5, 0.6667, 0.07], ["C", 0.5, 0.1667, 0.07], ["C", 0.6667, 0.5, 0.07], ["C", 0.8333, 0.8333, 0.07], ["C", 0.6667, 1.0, 0.07], ["C", 0.8333, 0.3333, 0.07], ["C", 0.0, 0.6667, 0.07], ["C", 0.0, 0.1667, 0.07], ["Si", 0.1667, 0.5, 0.1122], ["Si", 0.3333, 0.8333, 0.1122], ["Si", 0.1667, 1.0, 0.1122], ["Si", 0.3333, 0.3333, 0.1122], ["Si", 0.5, 0.6667, 0.1122], ["Si", 0.5, 0.1667, 0.1122], ["Si", 0.6667, 0.5, 0.1122], ["Si", 0.8333, 0.8333, 0.1122], ["Si", 0.6667, 1.0, 0.1122], ["Si", 0.8333, 0.3333, 0.1122], ["Si", 0.0, 0.6667, 0.1122], ["Si", 0.0, 0.1667, 0.1122], ["C", 0.1667, 0.6667, 0.1263], ["C", 0.3333, 0.0, 0.1263], ["C", 0.1667, 0.1667, 0.1263], ["C", 0.3333, 0.5, 0.1263], ["C", 0.5, 0.8333, 0.1263], ["C", 0.5, 0.3333, 0.1263], ["C", 0.6667, 0.6667, 0.1263], ["C", 0.8333, 0.0, 0.1263], ["C", 0.6667, 0.1667, 0.1263], ["C", 0.8333, 0.5, 0.1263], ["C", 0.0, 0.8333, 0.1263], ["C", 0.0, 0.3333, 0.1263], ["Si", 0.1667, 0.6667, 0.1683], ["Si", 0.3333, 0.0, 0.1683], ["Si", 0.1667, 0.1667, 0.1683], ["Si", 0.3333, 0.5, 0.1683], ["Si", 0.5, 0.8333, 0.1683], ["Si", 0.5, 0.3333, 0.1683], ["Si", 0.6667, 0.6667, 0.1683], ["Si", 0.8333, 0.0, 0.1683], ["Si", 0.6667, 0.1667, 0.1683], ["Si", 0.8333, 0.5, 0.1683], ["Si", 0.0, 0.8333, 0.1683], ["Si", 0.0, 0.3333, 0.1683], ["C", 1.0, 0.5, 0.1822], ["C", 0.1667, 0.8333, 0.1822], ["C", 0.0, 0.0, 0.1822], ["C", 0.1667, 0.3333, 0.1822], ["C", 0.3333, 0.6667, 0.1822], ["C", 0.3333, 0.1667, 0.1822], ["C", 0.5, 0.5, 0.1822], ["C", 0.6667, 0.8333, 0.1822], ["C", 0.5, 1.0, 0.1822], ["C", 0.6667, 0.3333, 0.1822], ["C", 0.8333, 0.6667, 0.1822], ["C", 0.8333, 0.1667, 0.1822], ["Si", 1.0, 0.5, 0.2244], ["Si", 0.1667, 0.8333, 0.2244], ["Si", 0.0, 0.0, 0.2244], ["Si", 0.1667, 0.3333, 0.2244], ["Si", 0.3333, 0.6667, 0.2244], ["Si", 0.3333, 0.1667, 0.2244], ["Si", 0.5, 0.5, 0.2244], ["Si", 0.6667, 0.8333, 0.2244], ["Si", 0.5, 1.0, 0.2244], ["Si", 0.6667, 0.3333, 0.2244], ["Si", 0.8333, 0.6667, 0.2244], ["Si", 0.8333, 0.1667, 0.2244], ["C", 0.1667, 0.6667, 0.2385], ["C", 0.3333, 0.0, 0.2385], ["C", 0.1667, 0.1667, 0.2385], ["C", 0.3333, 0.5, 0.2385], ["C", 0.5, 0.8333, 0.2385], ["C", 0.5, 0.3333, 0.2385], ["C", 0.6667, 0.6667, 0.2385], ["C", 0.8333, 0.0, 0.2385], ["C", 0.6667, 0.1667, 0.2385], ["C", 0.8333, 0.5, 0.2385], ["C", 0.0, 0.8333, 0.2385], ["C", 0.0, 0.3333, 0.2385], ["H", 0.1667, 0.6667, 0.2623], ["H", 0.3333, 0.0, 0.2623], ["H", 0.1667, 0.1667, 0.2623], ["H", 0.3333, 0.5, 0.2623], ["H", 0.5, 0.8333, 0.2623], ["H", 0.5, 0.3333, 0.2623], ["H", 0.6667, 0.6667, 0.2623], ["H", 0.8333, 0.0, 0.2623], ["H", 0.6667, 0.1667, 0.2623], ["H", 0.8333, 0.5, 0.2623], ["H", 0.0, 0.8333, 0.2623], ["H", 0.0, 0.3333, 0.2623], ["Y", 0.6808, 0.5031, 0.9356], ["O", 0.5025, 0.4977, 0.9641], ["O", 0.3044, 0.9088, 0.8118], ["O", 0.6763, 0.8317, 0.6472], ["Y", 0.5184, 0.6668, 0.7408], ["O", 0.6998, 0.5659, 0.7755], ["O", 0.6308, 0.8252, 0.9625], ["Lu", 0.3311, 0.4655, 0.6792], ["O", 0.1614, 0.474, 0.8188], ["O", 0.1565, 0.4185, 0.7119], ["Y", 0.2304, 0.0632, 0.8038], ["O", 0.5068, 0.0018, 0.6482], ["O", 0.8086, 0.1956, 0.709], ["Y", 0.5796, 0.72, 0.8681], ["Y", 0.8756, 0.6406, 0.8755], ["O", 0.6811, 0.1638, 0.8143], ["O", 0.8266, 0.7975, 0.8449], ["Lu", 0.2511, 0.0488, 0.6785], ["O", 0.0003, 0.5106, 0.9647], ["O", 0.1198, 0.6924, 0.8561], ["O", 0.9736, 0.1936, 0.7678], ["Y", 0.4484, 0.3098, 0.8651], ["O", 0.5208, 0.145, 0.8789], ["O", 0.3829, 0.4796, 0.8575], ["O", 0.3899, 0.6709, 0.901], ["O", 0.2475, 0.1091, 0.7555], ["O", 0.6766, 0.3571, 0.6474], ["O", 0.6711, 0.8633, 0.7073], ["O", 0.753, 0.9525, 0.8894], ["O", 0.5009, 0.8864, 0.851], ["Lu", 0.8084, 0.0405, 0.7373], ["O", 0.3557, 0.4265, 0.7605], ["O", 0.0026, 0.5102, 0.647], ["O", 0.0649, 0.7024, 0.7595], ["O", 0.8954, 0.4584, 0.792], ["Lu", 0.5067, 0.8293, 0.6723], ["O", 0.1804, 0.8523, 0.6465], ["O", 0.6963, 0.6602, 0.9017], ["O", 0.8405, 0.6824, 0.6475], ["Y", 0.4523, 0.2923, 0.7304], ["Y", 0.2066, 0.5335, 0.8696], ["Y", 0.6671, 0.3773, 0.8075], ["Y", 0.8478, 0.5336, 0.742], ["O", 0.0188, 0.0014, 0.6495], ["Y", 0.1304, 0.6623, 0.8028], ["O", 0.4228, 0.2955, 0.8126], ["O", 0.1864, 0.8145, 0.9649], ["O", 0.3097, 0.9413, 0.912], ["Lu", 0.1561, 0.2577, 0.7392], ["O", 0.1753, 0.8366, 0.707], ["O", 0.6761, 0.8763, 0.771], ["O", 0.3846, 0.6835, 0.7071], ["Lu", 0.1377, 0.9423, 0.9388], ["O", 0.3647, 0.1817, 0.6449], ["O", 0.2106, 0.0687, 0.8539], ["O", 0.2791, 0.2502, 0.7003], ["O", 0.1548, 0.3413, 0.6483], ["Lu", 0.8476, 0.8768, 0.6799], ["O", 0.9909, 0.9895, 0.9625], ["Y", 0.5041, 0.8792, 0.8013], ["O", 0.8265, 0.1802, 0.6486], ["Y", 0.3223, 0.4525, 0.9337], ["Lu", 0.9644, 0.9987, 0.8651], ["O", 0.5213, 0.5185, 0.7082], ["O", 0.6753, 0.3806, 0.7118], ["O", 0.8336, 0.1708, 0.9612], ["Lu", 0.3105, 0.9275, 0.8638], ["Lu", 0.9856, 0.3465, 0.679], ["O", 0.6851, 0.4668, 0.8493], ["Y", 0.6889, 0.0952, 0.8625], ["O", 0.0013, 0.9028, 0.7882], ["Lu", 0.1977, 0.6549, 0.7287], ["Lu", 0.4814, 0.1591, 0.9313], ["Y", 0.3847, 0.8085, 0.9388], ["Lu", 0.773, 0.77, 0.7983], ["O", 0.9906, 0.528, 0.7068], ["O", 0.3133, 0.1367, 0.9618], ["O", 0.8393, 0.4662, 0.9068], ["Y", 0.7991, 0.8665, 0.9322], ["O", 0.1142, 0.3921, 0.9049], ["O", 0.4539, 0.3379, 0.9131], ["O", 0.828, 0.6881, 0.9624], ["O", 0.9882, 0.8776, 0.9016], ["O", 0.4409, 0.1096, 0.705], ["Lu", 0.3685, 0.4804, 0.8076], ["Y", 0.9332, 0.2789, 0.8063], ["O", 0.6505, 0.3157, 0.9621], ["O", 0.343, 0.656, 0.6477], ["Lu", 0.0705, 0.8985, 0.7418], ["O", 0.5032, 0.5021, 0.6467], ["O", 0.5447, 0.6942, 0.8161], ["Y", 0.638, 0.1895, 0.6805], ["O", 0.5, 0.0102, 0.963], ["O", 0.1557, 0.3257, 0.9635], ["O", 0.9165, 0.1568, 0.8461], ["Lu", 0.6689, 0.5179, 0.6762], ["O", 0.9819, 0.0188, 0.7182], ["Lu", 0.0212, 0.6877, 0.6739], ["O", 0.8615, 0.7059, 0.7063], ["O", 0.3169, 0.6262, 0.9651], ["O", 0.3333, 0.7004, 0.7726], ["Lu", 0.9393, 0.3576, 0.9339]]}, "definitions": "The barrier for holes is the channel's valence edge less the insulator's, and that for electrons is the insulator's conduction edge less the channel's. By our own rule, the glass's valence edge passes over one filled level for every 20 anions, which in oxides usually puts it 0.2 to 0.7 eV under the highest, and with nitrogen can put it further. Its conduction edge passes over up to as many empty levels that are spread over fewer than ten atoms.", "run_times": ["r²SCAN and HSE06 on the channel's crystal (8 atoms): 8 s on 16 vCPUs (Intel Xeon).", "melt, quench and vibrations of the glass with PET-MAD, 6 runs (100 atoms): 643 to 2,662 s each on 4 vCPUs (AMD EPYC, Intel Xeon).", "r²SCAN relaxation of the glass in the DFT code, 6 runs (100 atoms): 148 to 822 s each on 16 vCPUs (AMD EPYC, Intel Xeon).", "levels of the glass in the DFT code, once with HSE06 and twice with dielectric-dependent PBE0, 6 runs (100 atoms): 433 to 948 s each on 16 vCPUs (AMD EPYC, Intel Xeon).", "melt and quench of the insulator on the channel with PET-MAD, 10 runs (270 atoms): 954 to 1,884 s each on 16 vCPUs (AMD EPYC).", "r²SCAN relaxation of the stack in the DFT code, 10 runs (366 atoms): 256 to 1,182 s each on 16 vCPUs (AMD EPYC, Intel Xeon)."]}